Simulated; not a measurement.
{"formula": "Sc4SiTe", "space_group": "C2/c", "property": "magnetic moments under pressure", "method": {"name": "r²SCAN, from cells of slightly less and more volume with the shape and atoms relaxed, at 0 K", "program": "dft", "known_error": "In our tests of r²SCAN on three strongly magnetic metals, the net moment's fall with pressure was within 12% of the measured one in two of them, but three times too small in YFe₂, and in 29 crystals whose d ln m/d ln V was 1 or more, another meta-GGA found no magnetic order in half, and typically differed by a factor of two in the rest."}, "notes": ["The values leave out spin–orbit coupling."], "caution": "Some of these results are doubtful; see the notes after them.", "values": {"log_moment_slope_with_log_volume": 1.72, "hydrostatic_bulk_modulus_GPa": 72.3}, "structure": {"cell": {"a": 7.956, "b": 12.421, "c": 5.651, "beta": 111.47}, "sites": [["Sc", "8f", 0.0972, 0.1851, 0.0568], ["Sc", "8f", 0.2122, 0.4095, 0.3585], ["Si", "4e", 0, 0.9989, 0.25], ["Te", "4e", 0, 0.6136, 0.25]], "relaxed_in": "r²SCAN", "starting_structure": "a calculated one from the Alexandria database"}, "ground_state": {"method": "r²SCAN", "program": "dft", "energy_above_hull_meV_per_atom": 120, "magnetic_order": "antiferromagnetic"}, "notes_on_the_results": {"notes": ["With 2% less and more volume (steps of 0.02 in ln V), and the shape and atoms relaxed, in the same magnetic order, the pressure changes by +1.51 and −1.39 GPa, which is a bulk modulus of 72.3 GPa. Each 1% of volume changes a by 0.33%, b by 0.27% and c by 0.40%, and the angles too.", "The integral of the spin density's size, which is 0.35 μB per atom, changes by −3.45% when squeezed and by +3.44% when stretched, so d ln m/d ln V is 1.72.", "Its elastic constants didn't settle whether the structure is mechanically stable, and these results are for it with its symmetry kept.", "The remaining notes are on the crystal's structure and ground state.", "DFT often gives a metal weak moments that the real one lacks, so this one's may not be real."]}, "run_times": {"this_property": ["r²SCAN relaxation in a fixed cell, 7 runs (24 atoms, 176 k-points, spin-polarised): from 87 s (1 step) to 3.4 min (4 steps) on 16 vCPUs (AMD EPYC), summing to 18 min."]}}